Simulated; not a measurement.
{"formula": "Zr2CoGa3", "space_group": "P6_3/mmc", "property": "orbital make-up of the electronic states", "method": {"name": "r²SCAN, with Löwdin's projections of the states", "program": "our DFT code", "known_error": "In our tests on 61 crystals, our DFT code and VASP agreed within 0.05 eV on a centre and 1 point on a share nine times in ten, but another choice of orbitals often changes a share by 10 to 60% of itself, and typically moves a centre by 0.1 eV, or by 0.3 for an early metal's d and 0.7 for a metal's p."}, "notes": ["Our DFT code projects the states on free atoms' orbitals, made orthogonal by Löwdin's method, and our own script averages over energy, so counts and shares are approximate.", "A shell's centre is the mean energy of the middle 80% of its filled states, over all its element's atoms, and its marks are the means around their 10% and 90% points. Its count includes its share of the bonds, so a formally empty shell has one too.", "Energies are from the Fermi level, and states are counted down to −12 eV, or −17 for Zr 4d, Ga 4s and Ga 4p. A shell may have gaps between its marks, so its centre is a mean and needn't be a level. Weight in a distant band can pull a mark far out, and the centre too.", "Densities of states are of both spins, and are converged to about 5%, except beside narrow peaks and in dips. Those at the Fermi level are averaged over about 0.1 eV, so beside a steep edge they take in its tail.", "The rest of the states lies in shells that aren't named, such as most elements' outer s, or in no orbital, as between the atoms. Most metals' empty p shells aren't projected on, so their neighbours' counts and shares take in part of that weight.", "The remaining notes are on the crystal's structure and ground state.", "r²SCAN puts the magnetic metals Cr, Fe and Co too low in energy beside many of their compounds, so one that has been made can seem unstable, most of all where that element is among its competing phases.", "r²SCAN can give a metal moments that are too large, or that the real one lacks, and can choose the wrong order."], "structure": {"cell": {"a": 5.217, "c": 8.23}, "sites": [["Zr", "4f", "1/3", "2/3", 0.062], ["Co", "2a", 0, 0, 0], ["Ga", "6h", 0.8322, 0.6644, 0.25]], "relaxed_in": "r²SCAN", "starting_structure": "a calculated one from the Alexandria database"}, "values": {"filled_shells": {"Zr 4d": {"electrons_per_atom": 3.1, "centre_eV": -1.87, "lower_mark_eV": -5.4, "upper_mark_eV": -0.4}, "Co 3d": {"electrons_per_atom": 7.8, "centre_eV": -1.97, "lower_mark_eV": -3.4, "upper_mark_eV": -0.7}, "Ga 4s": {"electrons_per_atom": 1.0, "centre_eV": -7.12, "lower_mark_eV": -10.1, "upper_mark_eV": -2.8}, "Ga 4p": {"electrons_per_atom": 2.4, "centre_eV": -3.52, "lower_mark_eV": -8.1, "upper_mark_eV": -0.9}}, "states_at_the_fermi_level_per_eV_per_atom": 0.4, "mean_states_per_eV_per_atom_in_ranges_from_the_fermi_level": {"−1.5 to 0 eV": 0.84, "−0.3 to 0 eV": 0.45, "0 to 0.3 eV": 0.36, "0 to 1.5 eV": 0.48}, "shares_at_the_fermi_level_percent": {"Zr 4d": 53, "Co 3d": 24, "Ga 4p": 14, "Ga 4s": 2, "the rest": 7}, "states_at_the_fermi_level_per_eV_per_atom_of_its_element": {"Zr 4d": 0.63, "Co 3d": 0.56, "Ga 4s": 0.017, "Ga 4p": 0.11}}, "ground_state": {"method": "r²SCAN", "program": "our DFT code", "energy_above_hull_meV_per_atom": 35, "magnetic_order": "ferromagnetic"}, "notes_on_the_results": {"notes": ["Within 1.5 eV of the Fermi level the density of states, per eV and atom and averaged over about 0.1 eV, is highest (1.05) at −1.00 eV. Within 1.5 eV of the Fermi level it is lowest (0.35) at +0.25 eV."]}, "run_times": {"this_property": ["Our DFT code, r²SCAN single point with density of states (12 atoms, 320 k-points, 1,800-point k-mesh for the density of states, spin-polarised): 33 s on 16 vCPUs (AMD EPYC)."]}}